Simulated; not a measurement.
{"formula": "CaSnO3", "space_group": "Pnma", "property": "thermal expansion", "method": {"name": "the quasi-harmonic approximation to first order (Grüneisen's relation), by finite displacements in r²SCAN", "program": "The DFT code for the forces and stresses, with our own scripts for the phonons and their sums", "known_error": "In our test of r²SCAN on 31 insulators without moments, mostly simple and all bonded in three dimensions, the mean coefficient near 300 K was typically 9% from the measured one, and nine in ten were within 20%, while the seven whose axes were compared, all uniaxial, were typically 1 × 10⁻⁶/K off along an axis and 4 at worst, which a crystal that expands more may exceed."}, "notes": ["The phonons are frozen waves at 4 special wavevectors, in supercells of up to 40 atoms, with the crystal pulled and pushed by up to 0.8%.", "The modes and the stiffness are kept as at 0 K, so above 300 K a real crystal's coefficient usually rises further than these do.", "The full quasi-harmonic approximation, which lets the crystal soften as it swells and here, as a simplification, takes each frequency as a straight line in the strain, tends to overshoot in insulators.", "The listed modes are at the volume of 0 K, and their Grüneisen parameters are for pressure from all sides. A single mode's is less sure than a group's, above all at a low frequency.", "Left out are defects, melting and other changes of phase, and any anharmonicity beyond the modes' shift with strain.", "A mean coefficient is over the directions, and at one temperature unless a range is named. The bulk moduli are Reuss's bound. Those at 0 and 300 K are the static lattice's at those temperatures' volumes, so they have only the softening that comes from swelling. The modes are grouped by frequency, and their Grüneisen parameters are weighted by heat capacity. Those, the thermal pressures and any compliances are at the volume of 0 K with zero-point motion, and the mean coefficient is the thermal pressure over three times the modulus there.", "Wavevectors q are in the reciprocal axes of the conventional cell.", "The values leave out spin–orbit coupling.", "The remaining notes are on the crystal's structure and ground state.", "The gap in r²SCAN is typically 20 to 30% too narrow, by our tests."], "values": {"mean_linear_expansion_at_300_K_1e-6_per_K": 8.0, "expansion_by_axis_at_300_K_1e-6_per_K": {"a": 2.2, "b": 9.7, "c": 12.1}, "thermal_pressure_by_axis_at_300_K_MPa_per_K": {"a": 3.0, "b": 4.1, "c": 4.3}, "compliances_at_0_K_per_TPa": {"S11": 4.33, "S22": 4.39, "S33": 4.99, "S12": -1.0, "S13": -1.56, "S23": -1.2}, "mean_linear_expansion_by_temperature_1e-6_per_K": {"100 K": 3.2, "200 K": 6.4, "300 K": 8.0, "400 K": 8.8, "500 K": 9.3, "700 K": 9.7, "1000 K": 10.0, "1300 K": 10.1}, "mean_linear_expansion_from_300_to_1000_K_1e-6_per_K": 9.5, "fully_quasi_harmonic_expansion_at_300_K_1e-6_per_K": 8.3, "mean_gruneisen_parameter_at_300_K": 1.47, "mean_frequency_by_third_of_the_modes_cm-1": {"lowest": 156, "middle": 301, "highest": 546}, "gruneisen_parameter_by_third_of_the_modes": {"lowest": 1.4, "middle": 1.4, "highest": 1.6}, "part_of_mean_expansion_by_third_of_the_modes_1e-6_per_K": {"lowest": 3.2, "middle": 2.8, "highest": 2.1}, "thermal_pressure_at_300_K_MPa_per_K": 3.9, "zero_point_swelling_percent_of_volume": 0.75, "volume_at_300_K_Å3_per_atom": 12.51, "density_at_300_K_g_per_cm3": 5.49, "static_bulk_modulus_GPa": 166, "bulk_modulus_at_0_K_GPa": 162, "bulk_modulus_at_300_K_GPa": 159, "heat_capacity_at_constant_pressure_at_300_K_J_per_K_mol_atoms": 20.0, "specific_heat_at_300_K_J_per_g_K": 0.483, "calculated_wavevectors": [{"at": "q = (0, 1/2, 0)", "percent_of_zone": 25.0, "modes_as_cm-1_and_gruneisen_parameter": [[75, 0.5], [75, 0.5], [82, 0.9], [82, 0.9], [126, 2.5], [126, 2.5], [139, 1.5], [139, 1.5], [156, 2.1], [156, 2.1], [177, 2.04], [177, 2.04], [183, 1.87], [183, 1.87], [194, 1.65], [194, 1.65], [206, 0.86], [206, 0.86], [215, 1.36], [215, 1.36], [228, 1.63], [228, 1.63], [236, 0.89], [236, 0.89], [266, 1.22], [266, 1.22], [271, 1.57], [271, 1.57], [294, 1.52], [294, 1.52], [302, 1.36], [302, 1.36], [305, 1.49], [305, 1.49], [353, 1.16], [353, 1.16], [354, 2.06], [354, 2.06], [379, 1.75], [379, 1.75], [415, 1.31], [415, 1.31], [426, 1.2], [426, 1.2], [453, 1.26], [453, 1.26], [480, 1.28], [480, 1.28], [496, 2.2], [496, 2.2], [545, 2.09], [545, 2.09], [605, 1.73], [605, 1.73], [626, 1.65], [626, 1.65], [693, 1.48], [693, 1.48], [715, 1.39], [715, 1.39]]}, {"at": "q = (1/2, 1/2, 0)", "percent_of_zone": 25.0, "modes_as_cm-1_and_gruneisen_parameter": [[102, 1.5], [102, 1.5], [102, 1.5], [102, 1.5], [126, 1.4], [126, 1.4], [126, 1.4], [126, 1.4], [150, 1.5], [150, 1.5], [150, 1.5], [150, 1.5], [197, 1.58], [197, 1.58], [197, 1.58], [197, 1.58], [212, 1.88], [212, 1.88], [212, 1.88], [212, 1.88], [235, 1.31], [235, 1.31], [235, 1.31], [235, 1.31], [265, 1.33], [265, 1.33], [265, 1.33], [265, 1.33], [295, 1.34], [295, 1.34], [295, 1.34], [295, 1.34], [336, 1.47], [336, 1.47], [336, 1.47], [336, 1.47], [378, 1.53], [378, 1.53], [378, 1.53], [378, 1.53], [406, 1.54], [406, 1.54], [406, 1.54], [406, 1.54], [468, 1.19], [468, 1.19], [468, 1.19], [468, 1.19], [564, 1.94], [564, 1.94], [564, 1.94], [564, 1.94], [575, 1.79], [575, 1.79], [575, 1.79], [575, 1.79], [715, 1.41], [715, 1.41], [715, 1.41], [715, 1.41]]}, {"at": "q = (0, 1/2, 1/2)", "percent_of_zone": 25.0, "modes_as_cm-1_and_gruneisen_parameter": [[109, 0.3], [109, 0.3], [112, 0.5], [112, 0.5], [116, 1.4], [116, 1.4], [129, 2.2], [129, 2.2], [146, 1.9], [146, 1.9], [151, 1.1], [151, 1.1], [182, 1.74], [182, 1.74], [196, 2.38], [196, 2.38], [209, 1.37], [209, 1.37], [213, 1.74], [213, 1.74], [234, 1.38], [234, 1.38], [241, 1.52], [241, 1.52], [248, 1.74], [248, 1.74], [265, 1.55], [265, 1.55], [288, 1.03], [288, 1.03], [298, 1.11], [298, 1.11], [333, 1.03], [333, 1.03], [344, 1.08], [344, 1.08], [368, 2.08], [368, 2.08], [368, 1.75], [368, 1.75], [400, 1.5], [400, 1.5], [404, 1.57], [404, 1.57], [486, 1.18], [486, 1.18], [489, 1.2], [489, 1.2], [552, 1.97], [552, 1.97], [562, 1.87], [562, 1.87], [563, 1.93], [563, 1.93], [574, 1.85], [574, 1.85], [715, 1.4], [715, 1.4], [716, 1.39], [716, 1.39]]}, {"at": "q = (1/2, 1/2, 1/2)", "percent_of_zone": 25.0, "modes_as_cm-1_and_gruneisen_parameter": [[118, 0.9], [118, 0.9], [118, 0.9], [118, 0.9], [133, 1.4], [133, 1.4], [133, 1.4], [133, 1.4], [145, 0.9], [145, 0.9], [145, 0.9], [145, 0.9], [169, 1.6], [169, 1.6], [169, 1.6], [169, 1.6], [206, 1.43], [206, 1.43], [206, 1.43], [206, 1.43], [225, 1.58], [225, 1.58], [225, 1.58], [225, 1.58], [273, 1.59], [273, 1.59], [273, 1.59], [273, 1.59], [317, 1.62], [317, 1.62], [317, 1.62], [317, 1.62], [333, 0.86], [333, 0.86], [333, 0.86], [333, 0.86], [373, 1.89], [373, 1.89], [373, 1.89], [373, 1.89], [404, 1.58], [404, 1.58], [404, 1.58], [404, 1.58], [481, 1.12], [481, 1.12], [481, 1.12], [481, 1.12], [545, 1.98], [545, 1.98], [545, 1.98], [545, 1.98], [609, 1.72], [609, 1.72], [609, 1.72], [609, 1.72], [700, 1.41], [700, 1.41], [700, 1.41], [700, 1.41]]}]}, "measured": ["The measured bulk modulus is 162.6 GPa, at room temperature, by x-ray diffraction under pressure, on a single crystal (Kung et al., Physics and Chemistry of Minerals, 2001).", "Measured: bulk modulus 167.2 GPa (powder, ultrasonic interferometry).", "Measured: bulk modulus 166 GPa (powder, ultrasonic interferometry).", "Measured: density 5.572 g/cm³ (perovskite type, X-ray cell volume).", "Measured: volume 12.42 Å³/atom (diffraction)."], "structure": {"cell": {"a": 5.684, "b": 7.894, "c": 5.513}, "sites": [["Ca", "4c", 0.0533, 0.25, 0.4859], ["Sn", "4a", 0, 0, 0], ["O", "4c", 0.4614, 0.25, 0.6036], ["O", "8d", 0.2013, 0.5543, 0.6979]], "relaxed_in": "r²SCAN", "starting_structure": "a measured one from the Crystallography Open Database"}, "ground_state": {"method": "r²SCAN", "program": "dft", "energy_above_hull_meV_per_atom": 0, "magnetic_order": "none"}, "notes_on_the_results": {"notes": ["As a check, a set that samples the zone more coarsely (one special wavevector, in a supercell of 40 atoms) gives a mean coefficient of 8.1 × 10⁻⁶/K and a mean Grüneisen parameter of 1.48, both at 300 K. Along an axis the two sets' coefficients differ by up to 0.7 × 10⁻⁶/K. Both sets were chosen by the learned potentials PET-OMAD and PET-MAD, which give 10.3 and 8.1 × 10⁻⁶/K for the mean coefficient at 300 K, on structures that the potentials relaxed and DFT didn't.", "In the coarser set of wavevectors, the Grüneisen parameters of the groups of modes differ by up to 0.03, and their mean frequencies by up to 1%.", "No mode at these wavevectors has a negative Grüneisen parameter.", "In DFT the crystal has no imaginary mode at the wavevectors that were calculated for these numbers, near the volume that zero-point motion gives it. It is stable throughout the zone in the learned potentials PET-OMAD, PET-MAD and PET-OMat, on structures that the potentials relaxed and DFT didn't.", "A separate calculation of its harmonic spectrum, by frozen waves, found no imaginary mode at its own wavevectors."]}, "run_times": {"this_property": ["The learned potential PET-OMAD, relaxation, and quasi-harmonic phonons in supercells (20-atom unit cell): 3.9 min on 4 vCPUs (Intel Xeon).", "The learned potential PET-MAD, relaxation, and quasi-harmonic phonons in supercells (20-atom unit cell): 5.6 min on 4 vCPUs (Intel Xeon).", "The learned potential PET-OMat, relaxation, and quasi-harmonic phonons in supercells (20-atom unit cell): 4.1 min on 4 vCPUs (Intel Xeon).", "r²SCAN single point, 22 runs (20 atoms, 96 k-points): 16 to 27 s each on 4 vCPUs, summing to 7.8 min.", "r²SCAN single point, 8 runs (20 atoms, 96 k-points): 14 to 16 s each on 4 vCPUs (AMD EPYC), summing to 2.0 min.", "r²SCAN single point, 192 runs (40 atoms): from 11 s (32 k-points) to 27 s (36 k-points) on 16 vCPUs (AMD EPYC), summing to 60 min.", "Together these used 18 vCPU-hours."]}}